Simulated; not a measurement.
{"formula": "MgCrIr2", "space_group": "P4/mmm", "property": "relaxed structure and formation energy", "method": {"name": "r²SCAN", "program": "our DFT code", "known_error": "On magnetic metals in our tests, it missed measured formation enthalpies by 0.08 eV per atom and volumes by 2% on average. Its competing phases and elements may have used any of our builds. Put on one zero, their energies agreed within 0.13 meV per atom in nine of ten, but about one magnetic run in fifty ended in another state."}, "notes": ["A learned potential took the relaxation's first steps, and DFT finished it. No distortion of lower symmetry was looked for, except any that an order of spins or orbitals brings, so the crystal may be unstable against one.", "The values with spin–orbit coupling rest on a further run, with no atom moved and the spins started along c. All the others leave it out. In our tests on six compounds, our DFT code and VASP differed by 0.01 eV per atom on average in the coupling's effect on the formation energy.", "The hull is built from a list of measured and predicted phases of these elements, in the same method. Most of those were relaxed by a learned potential and then loosely by DFT, which in a few left the potential's cell as it was.", "In our tests the cohesive energies of 22 transition metals missed by 0.4 eV per atom on average, and a compound carries its elements' errors in proportion.", "The states at the Fermi level are averaged over about 0.1 eV.", "The formation energy is relative to hcp Mg, antiferromagnetic bcc Cr and fcc Ir.", "Our list of phases has no other structure of this formula, so none was compared.", "r²SCAN puts the magnetic metals Cr, Fe and Co too low in energy beside many of their compounds, so one that has been made can seem unstable, most of all where that element is among its competing phases. In our tests, the formation energies of CoSb, Co₂P, Zr₂Co, HfCo₂, FeGe, FeSi and Cr₃Si lay about 0.1 to 0.2 eV per atom above measured ones, but those of Pt's alloys with Cr or Fe (CrPt₃, FePt, FePt₃ and Fe₃Pt) lay about as far below.", "r²SCAN can give a metal moments that are too large, or that the real one lacks, and can choose the wrong order."], "caution": "Some of these results are doubtful; see the notes after them.", "values": {"formation_energy_eV_per_atom": -0.316, "energy_above_hull_meV_per_atom": 10, "cohesive_energy_eV_per_atom": 5.18, "band_gap_eV": 0.0, "states_at_fermi_level_per_eV_per_atom": 0.26, "unenhanced_sommerfeld_coefficient_mJ_per_K2_per_mol_of_atoms": 0.61, "density_g_per_cm3": 13.5, "volume_Å3_per_atom": 14.17, "magnetic_order": "antiferromagnetic", "kind_of_order_is_decided_in_this_method": true, "net_moment_μB_per_formula_unit": 0.0, "formation_energy_with_spin_orbit_eV_per_atom": -0.3, "band_gap_with_spin_orbit_eV": 0.0, "states_at_fermi_level_with_spin_orbit_per_eV_per_atom": 0.27, "dimensions_of_bonding": 3, "is_polar": false, "nearest_neighbours_Å": {"Cr–Ir": 2.59, "Mg–Ir": 2.7}, "neighbours": {"Mg": "8 Ir at 2.70 Å, 4 Mg at 3.03 Å and 2 Cr at 3.08 Å", "Cr": "8 Ir at 2.59 Å, 4 Cr at 3.03 Å and 2 Mg at 3.08 Å", "Ir": "4 Cr at 2.59 Å, 4 Mg at 2.70 Å and 5 Ir (1 at 2.90 and 4 at 3.03 Å)"}, "lowest_mixture_of_other_formulas": [{"formula": "CrIr", "space_group": "Pmma", "share_of_atoms": 0.5, "formation_energy_eV_per_atom": -0.249, "structure_is_by_analogy": true}, {"formula": "MgIr", "space_group": "Cmce", "share_of_atoms": 0.5, "formation_energy_eV_per_atom": -0.401, "structure_is_from": "the Materials Project"}], "energy_above_that_mixture_meV_per_atom": 10}, "structure": {"cell": {"a": 3.033, "c": 6.163}, "sites": [["Mg", "1a", 0, 0, 0], ["Cr", "1b", 0, 0, 0.5], ["Ir", "2h", 0.5, 0.5, 0.265]], "relaxed_in": "r²SCAN", "before_relaxation": {"source": "a calculated one from the Alexandria database", "space_group": "P4/mmm", "cell": {"a": 2.797, "c": 7.318}, "sites": [["Mg", "1a", 0, 0, 0], ["Cr", "1b", 0, 0, 0.5], ["Ir", "2h", 0.5, 0.5, 0.2737]]}}, "notes_on_the_results": {"notes": ["The crystal's relaxation moved far from the starting structure.", "In its magnetic order, a distortion strains the crystal by up to 0.2%, which is averaged out in the structure that is given.", "Its electrons could fill whole bands, but these overlap the next by at least 0.83 eV."]}, "run_times": {"relaxation_and_ground_state": ["The learned potential PET-OMat, first guess at the structure, which DFT may not use (4 atoms): 9 s on 4 vCPUs (AMD EPYC).", "Our DFT code, r²SCAN single point, 16 runs: from 6 s (4 atoms, 144 k-points, spin-polarised) to 32 s (16 atoms, 128 k-points, spin-polarised, light settings) on 4 vCPUs (AMD EPYC), summing to 3.1 min.", "Our DFT code, r²SCAN single point (8 atoms, 704 k-points, spin-polarised): 15 s on 16 vCPUs (AMD EPYC).", "Our DFT code, r²SCAN relaxation, 3 runs (4 atoms, spin-polarised): from 10 s (648 k-points, 2 steps) to 26 s (845 k-points, 7 steps) on 4 vCPUs (AMD EPYC), summing to 61 s.", "Our DFT code, r²SCAN relaxation, 3 runs (spin-polarised, 4 steps): from 11 s (8 atoms, 324 k-points) to 19 s (8 atoms, 704 k-points) on 16 vCPUs (AMD EPYC), summing to 44 s.", "Our DFT code, r²SCAN single point with band energies (8 atoms, 704 k-points, bands at 296 k-points, spin-polarised): 23 s on 16 vCPUs (AMD EPYC).", "Our DFT code, r²SCAN single point with density of states (8 atoms, 150 k-points, 1,200-point k-mesh for the density of states, spin-polarised): 15 s on 16 vCPUs (AMD EPYC).", "Our DFT code, r²SCAN+SOC single point with density of states (8 atoms, 150 k-points, 1,200-point k-mesh for the density of states): 27 s on 16 vCPUs (AMD EPYC).", "Together these used 50 vCPU-minutes."]}}